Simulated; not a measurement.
{"formula": "Zr3TaC2N2", "space_group": "R-3m", "property": "plasma frequency and Fermi velocity", "method": {"name": "r²SCAN", "program": "The DFT code and BoltzTraP2 26.3.1", "known_error": "In our tests on 28 metals, its plasma frequencies missed the measured ones by 13% in the median and were mostly too high, most of all in the magnets Fe and FeSn, at 1.7 and 2.6 times the measured."}, "notes": ["BoltzTraP2 interpolated the bands from 4743 irreducible k-points. The sums over the Fermi surface are at 300 K, without spin–orbit coupling. The plasma frequency is Drude's, unscreened. All electrons are taken to have one mean free path λ, which isn't calculated. Correlations that make electrons heavier are left out."], "structure": {"cell": {"a": 3.241, "c": 31.767}, "sites": [["Zr", "3a", 0, 0, 0], ["Zr", "6c", 0, 0, 0.2482], ["Ta", "3b", 0, 0, 0.5], ["C", "6c", 0, 0, 0.1271], ["N", "6c", 0, 0, 0.3746]], "relaxed_in": "r²SCAN", "starting_structure": "a calculated one, made by putting other elements into a structure from the Materials Project or the Crystallography Open Database and relaxing it with the learned potential PET-OMat"}, "values": {"plasma_frequency_eV": 6.62, "rms_fermi_velocity_1e5_m_per_s": 8.34, "resistivity_times_mean_free_path_1e-16_ohm_m2": 9.74, "lowest_plasma_frequency_eV": 6.37, "highest_plasma_frequency_eV": 6.74, "resistivity_times_mean_free_path_along_best_axis_1e-16_ohm_m2": 9.44, "resistivity_times_mean_free_path_along_worst_axis_1e-16_ohm_m2": 10.4}, "ground_state": {"method": "r²SCAN", "program": "dft", "energy_above_hull_meV_per_atom": 0, "magnetic_order": "none"}, "notes_on_the_results": {"notes": ["The plasma frequency is 6.74 eV in the ab plane and 6.37 along c, with a root mean square of 6.62. On their own k-mesh, these sums have 0.29 states per eV and atom at the Fermi level.", "The resistivity times λ is 9.44 × 10⁻¹⁶ Ω m² in the ab plane and 10.4 along c, with a harmonic mean of 9.74."]}, "run_times": {"this_property": ["r²SCAN single point with band energies, 2 runs (8 atoms, 432 k-points): 12 s (bands at 88 k-points) and 16 s (bands at 198 k-points) on 4 vCPUs (AMD EPYC).", "r²SCAN single point with band energies, 9 runs (8 atoms, 432 k-points): from 7 s (bands at 320 k-points) to 25 s (bands at 1,581 k-points) on 16 vCPUs (AMD EPYC), summing to 2.0 min.", "BoltzTraP2, band interpolation and Boltzmann transport, 4 runs (8 atoms, 5 bands): from 9 s (198 irreducible k-points) to 19 s (1,456 irreducible k-points) on 4 vCPUs (Intel Xeon), summing to 54 s.", "BoltzTraP2, band interpolation and Boltzmann transport (8 atoms, 5 bands, 4,743 irreducible k-points): 3.6 min on 32 vCPUs (AMD EPYC).", "Together these used 2.5 vCPU-hours."]}}